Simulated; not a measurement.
{"formula": "La3BiO7", "space_group": "Cmcm", "property": "Seebeck coefficient against doping and temperature", "of": {"carriers": "electrons"}, "method": {"name": "Boltzmann equation at a constant relaxation time, on HSE06's bands with spin–orbit coupling, as our own script fitted them to its levels and r²SCAN's", "program": "The DFT code and BoltzTraP2 26.3.1", "known_error": "In our only tests with gaps over 1 eV in r²SCAN, on three oxides and TiCoSb, whose gaps reach 2.2 eV, it fell short of all 14 measured coefficients, typically by a third."}, "notes": ["BoltzTraP2 interpolated the bands from 130 k-points that symmetry leaves distinct, and misses further points near the edges by about 1 meV.", "Each mass is that of one parabolic band with as many electrons and the same conductivity or Seebeck coefficient.", "The values without an axis are for grains of all orientations side by side.", "While one sign of carrier conducts, the coefficient depends on how the relaxation time changes with energy, and not on its length. The second set of values has scattering in proportion to the density of states, which in doped crystals missed measurements by more, nearly always falling short, and sometimes had the wrong sign.", "The highest power factor is sought among the dopings of 10¹⁷ to 10²¹ per cm³ that give the coefficient the carriers' own sign, and leave the Fermi level within 0.5 eV of the gap.", "Doping only moves the Fermi level in the static crystal's bands, which is crude at 10²¹ per cm³. Phonon drag and polarons are left out, and whether the crystal can be so doped or so heated isn't calculated.", "The remaining notes are on the crystal's structure and ground state.", "The gap in r²SCAN is typically 20 to 30% too narrow, by our tests."], "values": {"net_doping_per_cm3": [1e+18, 1e+19, 1e+20, 1e+21], "seebeck_coefficient_microvolt_per_K": {"300 K": [-443, -250, -92, -24], "600 K": [-536, -340, -159, -45], "900 K": [-592, -395, -206, -64]}, "seebeck_coefficient_with_scattering_by_density_of_states_microvolt_per_K": {"300 K": [-390, -201, -56, -3], "600 K": [-480, -284, -109, -5], "900 K": [-532, -335, -149, -12]}, "seebeck_coefficient_by_axis_microvolt_per_K": {"a": {"300 K": [-443, -250, -91, -21], "600 K": [-535, -339, -157, -39], "900 K": [-589, -392, -202, -55]}, "b": {"300 K": [-443, -249, -90, -18], "600 K": [-534, -338, -156, -34], "900 K": [-587, -390, -200, -48]}, "c": {"300 K": [-444, -251, -94, -34], "600 K": [-541, -344, -165, -61], "900 K": [-604, -406, -220, -89]}}, "conductivity_over_relaxation_time_1e18_per_ohm_m_s": {"300 K": [0.041, 0.41, 3.8, 27], "600 K": [0.038, 0.38, 3.6, 26], "900 K": [0.035, 0.35, 3.3, 24]}, "conductivity_over_relaxation_time_by_axis_1e18_per_ohm_m_s": {"a": {"300 K": [0.058, 0.57, 5.3, 35], "600 K": [0.053, 0.53, 5.0, 33], "900 K": [0.048, 0.48, 4.6, 31]}, "b": {"300 K": [0.036, 0.35, 3.3, 20], "600 K": [0.033, 0.32, 3.1, 19], "900 K": [0.029, 0.29, 2.8, 18]}, "c": {"300 K": [0.03, 0.3, 2.8, 25], "600 K": [0.028, 0.28, 2.7, 24], "900 K": [0.027, 0.27, 2.6, 23]}}, "fermi_level_above_the_conduction_band_bottom_eV": {"300 K": [-0.07, 0.0, 0.1, 0.42], "600 K": [-0.19, -0.07, 0.08, 0.41], "900 K": [-0.34, -0.16, 0.04, 0.39]}, "conductivity_mass_in_electron_masses": {"300 K": [0.68, 0.69, 0.74, 1.1], "600 K": [0.74, 0.75, 0.79, 1.1], "900 K": [0.81, 0.81, 0.85, 1.2]}, "seebeck_mass_in_electron_masses": {"300 K": [0.68, 0.68, 0.7, 0.8], "600 K": [0.7, 0.7, 0.71, 0.75], "900 K": [0.72, 0.72, 0.73, 0.73]}, "highest_power_factor_over_relaxation_time_1e10_W_per_m_K2_s": {"300 K": 3.4, "600 K": 9.1, "900 K": 16}, "doping_at_that_power_factor_per_cm3": {"300 K": 5e+19, "600 K": 1e+20, "900 K": 2e+20}, "seebeck_coefficient_at_that_power_factor_microvolt_per_K": {"300 K": -136, "600 K": -138, "900 K": -146}, "gap_of_these_bands_eV": 2.85}, "structure": {"cell": {"a": 11.244, "b": 7.741, "c": 7.941}, "sites": [["La", "4a", 0, 0, 0], ["La", "8g", 0.229, 0.2903, 0.25], ["Bi", "4b", 0, 0.5, 0], ["O", "4c", 0, 0.4086, 0.25], ["O", "8g", 0.1312, 0.021, 0.25], ["O", "16h", 0.1284, 0.3075, 0.535]], "relaxed_in": "r²SCAN", "starting_structure": "a guess, made by putting other elements into another crystal's structure, and relaxing or resizing it with learned potentials"}, "ground_state": {"method": "r²SCAN", "program": "dft", "energy_above_hull_meV_per_atom": 10, "magnetic_order": "none"}, "notes_on_the_results": {"notes": ["The bands are r²SCAN's, corrected by a fit to HSE06's own levels at 38 k-points. Near the edges the fit misses a point that is left out of it by about 6 meV, on average.", "The bands have a gap of 2.85 eV, against a gap of 1.94 eV in r²SCAN with spin–orbit coupling. HSE06 places f bands only roughly, so these results would be unreliable if the narrow f bands of La lay near a band edge, which this calculation doesn't tell.", "Within 0.3 eV of their bottom, the conduction bands have minima at Γ (one valley).", "The remaining notes are on the crystal's structure and ground state.", "The crystal lies 10 meV per atom above another structure of this formula, one from Alexandria in space group Cmcm too but with its atoms arranged differently."]}, "run_times": {"this_property": ["r²SCAN+SOC single point with band energies, 6 runs (22 atoms, 36 k-points): from 21 s (bands at 8 k-points) to 63 s (bands at 32 k-points) on 16 vCPUs (Intel Xeon), summing to 4.4 min.", "Gaussian-process model of a hybrid's correction to the bands, 3 runs: 1 to 2 s each on 4 vCPUs (AMD EPYC), summing to 5 s.", "HSE06+SOC single point with band energies, 5 runs (22 atoms, 3×3×3 k-mesh, bands at 6 k-points, light settings): 67 s to 3.2 min each on 32 vCPUs, summing to 10 min.", "BoltzTraP2, band interpolation and Boltzmann transport (22 atoms, 18 bands, 130 irreducible k-points): 5 s on 4 vCPUs (AMD EPYC).", "BoltzTraP2, band interpolation and search for valleys (22 atoms, 18 bands, 130 irreducible k-points): 3 s on 4 vCPUs (AMD EPYC).", "Together these used 6.6 vCPU-hours."]}}